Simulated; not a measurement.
{"formula": "KGe2V3O9", "space_group": "P6_3/mmc", "property": "magnetic ground state among collinear orders", "method": {"name": "r²SCAN+U (U = 1 eV on V)", "program": "dft", "known_error": "On oxides and halides with a U in our tests, it told rightly whether a magnet has a net moment or is an antiferromagnet in 158 of 184, missed measured ordered moments by 0.3 μB on average, and gave an order to 10 of 11 that really have none. Its competing phases and elements may have used any of our builds. Put on one zero, their energies agreed within 0.13 meV per atom in nine of ten, but about one magnetic run in fifty ended in another state."}, "notes": ["The moments are spins alone, and a site's is that within a sphere whose radius is about 0.4 of its atom's shortest bond.", "In our tests on oxides, the gap in r²SCAN with a U missed measured ones by 0.5 eV on average, and was about as often too wide as too narrow."], "caution": "Some of these results are doubtful; see the notes after them.", "values": {"magnetic_order": "antiferromagnetic", "kind_of_order_is_decided_in_this_method": true, "net_moment_μB_per_formula_unit": 0.0, "site_moments_μB": {"V": [1.49, -1.49]}, "list_of_orders": [{"order": "the ground state's order (spins opposed in 1/3 of the V–V pairs at 2.94 Å, 2/3 at 5.10 Å and all at 6.83 Å)", "energy_meV_per_magnetic_atom": -3.0}, {"order": "parallel spins", "energy_meV_per_magnetic_atom": 0}, {"order": "spins opposed in none of the V–V pairs at 2.94 Å, none at 5.10 Å and half at 6.83 Å", "energy_meV_per_magnetic_atom": 0.0}, {"order": "spins opposed in none of the V–V pairs at 2.94 Å, none at 5.10 Å and all at 6.83 Å", "energy_meV_per_magnetic_atom": 0.0}]}, "structure": {"cell": {"a": 5.883, "c": 13.661}, "sites": [["K", "2c", "1/3", "2/3", 0.25], ["Ge", "4e", 0, 0, 0.1225], ["V", "6g", 0.5, 0, 0], ["O", "2b", 0, 0, 0.25], ["O", "4f", "1/3", "2/3", 0.5683], ["O", "12k", 0.1656, 0.3312, 0.0855]], "relaxed_in": "r²SCAN+U (U = 1 eV on V)", "starting_structure": "a calculated one from the Materials Project"}, "ground_state": {"method": "r²SCAN+U", "program": "dft", "energy_above_hull_meV_per_atom": 0}, "notes_on_the_results": {"notes": ["By their coarse meshes of k-points, the list's energies can be several meV off.", "Spins are opposed in 1/3 of the V–V pairs at 2.94 Å. The spins form (102) layers 2.0 Å apart, two up and two down.", "This is the lowest state found from 13 collinear starts. The list's distances and energies, per V, are from rougher runs with fewer k-points, on the structure relaxed from parallel spins. With the two compared states relaxed and with the full k-points, this state lies 4.5 meV per V below parallel spins. The list leaves out further states, from +1.4 up.", "In its magnetic order, a distortion shifts atoms by up to 0.05 Å, which is averaged out in the structure that is given.", "The electrons with a U may settle in several states, and this is the lowest that a search found in this cell."]}}